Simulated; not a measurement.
{"material": "amorphous Hf₈₄Mg₁₆ oxynitride with 49% N", "nominal_atomic_percent": {"Hf": 33.9, "Mg": 6.46, "N": 29.23, "O": 30.42}, "how_its_cells_were_made": "The learned potential PET-MAD-S 1.6 cooled 6 melts of about 100 atoms (starting temperature 4300 to 4500 K) at 95 to 290 K/ps, with its pressure corrected to DFT's, to 45% of their starting temperature, and then to 300 K in a few ps. VASP, in r²SCAN+rVV10 without spin, then relaxed each glass's atoms and volume at 0 K. Springs kept the hot anions from pairing. So fast a quench leaves more disorder than a real glass has, and the composition may really crystallise or unmix.", "cells": 6, "density": {"method": "The volume that VASP's r²SCAN+rVV10 gave after the learned potential's quench.", "known_error": "It was 4% from the measured density (root mean square) in 45 oxide glasses and dense films.", "g_per_cm3": 9.33}, "thermal_conductivity": {"method": "Calculated by the harmonic theory of Allen and Feldman, in r²SCAN+rVV10 without spin, by our plane-wave PAW DFT code. That relaxed each cell's atoms again at its volume, to 0.003 eV/Å, and found its force constants by perturbation theory, at 500 eV and Γ. They were interpolated to 4×4×4 wavevectors, with the long-ranged forces of the Born charges. A mode's diffusivity sums its couplings to the others by the heat flux, and we gave that sum's delta function a Gaussian's standard deviation of 1.1 to 1.2 meV, which is four spacings of the lower half of the modes. The modes have Bose–Einstein statistics, and the structure is frozen at every temperature. Anharmonicity, the long free paths of sound waves, any electrons' heat and a film's interfaces are left out.", "known_error": "It usually reads low, and it failed its check on films. For about 55 bulk oxide glasses at room temperature, it gave a median 0.8 of the measured value, and 0.65 to 1.1 for eight in ten. About a quarter of those were measured as diffusivities, which we multiplied by our own heat capacities. For 19 oxide and nitride films the median was 0.8 too, but that range was 0.5 to 1.6, and it predicted the changes between one laboratory's films no better than assuming none. In–Zn and In–Ga–Zn oxides read 0.45 to 0.75, and no oxide of Hf or Zr could be checked. Other temperatures are nearly unchecked, and the cold values can be much lower still, as Si₃N₄'s was at 100 K.", "numerical_tests": "In tests on three to fourteen oxide cells each, other k-points, a higher cutoff or HSE06 moved the value at 300 K by under 2%. Twice the atoms moved Al₂O₃'s by 2%, and SiO₂'s by −1 ± 8%. VASP's force constants, with our own sum, agreed within 3% in two cells.", "cautions": ["Some of these results are doubtful; see the notes after them."], "at_300_k_w_per_m_k": 0.785, "its_standard_error_over_the_cells": 0.02, "by_cell_at_300_k_w_per_m_k": {"1": 0.812, "2": 0.826, "3": 0.801, "4": 0.79, "5": 0.751, "6": 0.729}, "thermal_diffusivity_at_300_k_mm2_per_s": 0.317, "by_temperature_w_per_m_k": {"100 K": 0.395, "150 K": 0.535, "200 K": 0.644, "250 K": 0.726, "300 K": 0.785, "400 K": 0.86, "500 K": 0.901, "600 K": 0.927}, "notes_on_the_results": {"cautions": ["In cell 3, the Bragg reflections are near or over our limit for a glass, so there may be some crystalline order."]}}, "minimum_thermal_conductivity": {"method": "Cahill and Pohl's formula, for comparison, with the speeds of sound from Voigt's averages of VASP's r²SCAN+rVV10 elastic constants. For those a learned potential proposed how the ions follow a strain.", "known_error": "For about 75 oxides and nitrides, the value at 300 K was a median 1.0 times the measured one, and 0.7 to 1.6 for eight in ten. Such cells' Young's moduli average about a fifth under the measured ones, so the speeds are probably a tenth low.", "longitudinal_and_transverse_speeds_km_per_s": [4.94, 2.61], "at_300_k_w_per_m_k": 0.93, "at_high_temperature_w_per_m_k": 1.0}, "thermodynamics": {"method": "Our harmonic sums over the same r²SCAN+rVV10 modes of our DFT code, at constant volume.", "known_error": "They weren't checked against measurements. They leave out anharmonicity, expansion, the glass transition and the configurational entropy.", "heat_capacity_j_per_g_k": {"100 K": 0.114, "150 K": 0.167, "200 K": 0.209, "250 K": 0.241, "300 K": 0.265, "400 K": 0.296, "500 K": 0.313, "600 K": 0.324}, "vibrational_entropy_at_300_k_j_per_k_and_mole_of_atoms": 20.4, "zero_point_energy_mev_per_atom": 67.9}, "vibrations": {"method": "Our sums over the same harmonic r²SCAN+rVV10 modes and Allen–Feldman diffusivities of our DFT code, with the cells pooled. A participation ratio is 1 where all atoms share a mode's energy equally.", "known_error": "They weren't checked against measurements. In four cells of various glasses, VASP's wavenumbers agreed within about 5 cm⁻¹ (root mean square). So small a cell describes the lowest band poorly, and overstates a localised mode's participation ratio.", "columns": ["per cent of the modes", "their mean diffusivity in mm²/s", "per cent of the conductivity at 300 K", "their mean participation ratio at Γ", "per cent of the infrared intensity at Γ, by the Born charges of every cell"], "by_wavenumber_per_cm": {"0 to 50": [1.8, 0.851, 6.3, 0.15, 0.2], "50 to 100": [8.7, 0.461, 16.6, 0.23, 0.9], "100 to 150": [11.5, 0.366, 17.1, 0.25, 1.5], "150 to 200": [8.9, 0.308, 10.9, 0.29, 2.8], "200 to 250": [7.1, 0.208, 5.7, 0.28, 4.6], "250 to 300": [5.6, 0.195, 3.9, 0.26, 11.1], "300 to 350": [6.2, 0.257, 5.5, 0.27, 14.5], "350 to 400": [6.6, 0.3, 6.4, 0.29, 14.4], "400 to 450": [7.0, 0.313, 6.5, 0.3, 11.6], "450 to 500": [6.9, 0.305, 5.8, 0.3, 11.6], "500 to 550": [6.6, 0.292, 4.9, 0.29, 8.2], "550 to 600": [6.1, 0.276, 3.9, 0.27, 7.2], "600 to 650": [4.7, 0.236, 2.3, 0.24, 4.9], "650 to 700": [3.4, 0.285, 1.8, 0.25, 1.8], "700 to 750": [3.5, 0.245, 1.4, 0.21, 1.7], "750 to 800": [3.3, 0.17, 0.8, 0.13, 1.6], "800 to 850": [1.6, 0.09, 0.2, 0.07, 1.0], "850 to 900": [0.3, 0.085, 0.0, 0.03, 0.3]}}, "dielectric_response": {"method": "Perturbation theory in r²SCAN+rVV10 by our DFT code, on a shifted 2×2×2 mesh, with the ions' part from the harmonic modes at Γ. One soft mode can dominate that part in a cell, so these are medians over every cell.", "known_error": "These weren't themselves checked against measurements. In 356 oxide cells both constants were a median 2% above those of a method in VASP, whose static constant erred by about 25% against measured oxides. That one was 1.6 to 1.8 times too high for five of nine films with much La or Zr, and only 0.4 to 0.6 of the four highest measured constants, those of Nb₂O₅, SrTa₂O₆, LaLuO₃ and a bismuth borate.", "electronic_dielectric_constant": 5.77, "static_dielectric_constant": 27.0, "mean_born_charges_e": {"Hf": 4.79, "Mg": 2.16, "N": -3.27, "O": -2.66}}, "notes_on_the_results": {"remarks": ["2 of the 6 melts showed Bragg peaks at first, and ended amorphous only when cooled again, faster."]}, "run_times": ["r²SCAN+rVV10 relaxation, perturbation theory with a field and Allen–Feldman sums in our DFT code, 6 runs (96 to 104 atoms): 850 to 1,059 s each on 16 vCPUs (AMD EPYC)."]}